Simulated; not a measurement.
{"title": "Selective deposition: a molecule's loss from a full layer of MeSO₃H [methanesulfonic acid] on methylated amorphous SiO₂ (a model of SiOCH), with 2.8 Si–CH₃ and 1.4 OH per nm², by heat", "notation": "A star marks what is bound to the surface. Where an atom or a bond is called the face's, it may be the layer's.", "scope": "Only a few sorts of loss were searched, and “the by-product” is whatever leaves the layer. The molecule's going back as it came isn't among them. A step that takes a proton of the face's was tried only for a molecule with one nearby. No other isomer of what leaves was searched.", "series": [{"series": "Selective deposition: a molecule's loss from a layer of MeSO₃H [methanesulfonic acid] on each surface, by heat", "what_changes": "the surface"}, {"series": "Selective deposition: a molecule's loss from a layer of each inhibitor on methylated amorphous SiO₂ (a model of SiOCH), with 2.8 Si–CH₃ and 1.4 OH per nm², by heat", "what_changes": "the inhibitor"}], "method": {"slab": "The slab was cut from a glass that the learned potential PET-MAD-S 1.6 quenched from the melt, and that r²SCAN+rVV10 relaxed to zero stress. Its lower part is held, and the cut bonds there are capped with H or OH. That potential chose which silanols to condense, and CH₃ then took the place of four of the six OH that were left. One OH lies in the open, and the other is sheltered, on a Si that also bears a CH₃. r²SCAN+rVV10 relaxed that, and found none of a learned potential's annealed forms lower. It carries a layer of CH₃SO₃ from MeSO₃H, held by O–Si bonds, in place of some of the face's OH (MeSO₃H + OH* → CH₃SO₃* + H₂O), with 1 in the cell, or 0.7 per nm². Learned potentials proposed that packing, and it's full by our own criterion. For each sort of loss up to three molecules were tried, from the half that the potential finds better held (or the nearest pairs, for a disulfide), and the easiest is given. A weaker one may go sooner, and the last ones later. For this record DFT relaxed all but the 34 held atoms of the slab's 115 (Si₂₉C₅H₂₂SO₅₈), in a periodic cell of 12.05 by 12.04 Å at 91° (1.45 nm²) that is 27.5 Å high.", "dft": "Plane-wave PAW DFT, with a cutoff of 540 eV (around which the plane waves fade out), the Γ point alone, Gaussian smearing of 0.01 eV and a dipole correction. Each gas is one molecule in a box, at the same cutoff. Structures were converged on r²SCAN+rVV10's own forces, to 0.03 eV/Å unless a doubt says otherwise, by our optimiser, in which a learned potential only chooses the next point. Each energy is then a single point with a search for lower electronic states, magnetic ones included. The values in HSE06-D3(BJ), optB88-vdW, rev-vdW-DF2 and ωB97M-V are such single points on r²SCAN+rVV10's structures, and not those methods' own minima or saddles.", "search_for_reactions": "The sorts of reaction were chosen by rule, from the molecule's groups and the face's sites. Each was searched with the potential PET-MAD (PET-MAD-S 1.6, learned from r²SCAN without spin), with D3(BJ) added, from many conformers at a few sites of each kind, by climbing from half-made bonds and by driving them. DFT followed the likeliest paths of the likeliest sorts, going by their tops and by how firmly their products are held. A product is its own path's, and a lower one may lie at another site. No barrier was searched for between the layer and a path's own start. A lower path, or another reaction altogether, may exist.", "warnings": "The optimiser's points go through the program's interface for dynamics, which can warn of a trajectory's energy whenever the search jumps to an unrelated structure. A real change of electronic state at a given structure shows against its single point, and is then listed as a doubt.", "states": "All of these are r²SCAN+rVV10's, unless a key names another method. An atom's number is its place in the cell, and a bonded neighbour is any atom within about 1.3 times the sum of the covalent radii, which at a saddle can be a mere contact. Energies count from the surface before the step, with any arriving gas far away. An imaginary wavenumber is from DFT's curvature along a direction that the optimiser's model gave, so its size is a lower limit. A slab's gap and edges are those of the whole thin slab at its k-points, surface states and underside included, so they aren't the material's own. Where a molecule has no bound empty level, its LUMO is a state of its box. The dipole is the whole cell's, and is positive where its positive end is on top. Positions are those of the molecule and the atoms that hold it, with the vacuum along +z."}, "known_errors": ["This method's transition states missed our check against measurements: r²SCAN+rVV10 put 18 of 19, mostly of small molecules on silicon and metals, lower against the gas than experiments do, and was off by 0.38 eV on average (76% of their mean size, or 3.7 decades in a rate at 250 °C), and rev-vdW-DF2 by 0.30 eV (59%). A second check judged r²SCAN+rVV10's mean errors by pass marks that we fixed beforehand. Its measurements are mostly of small molecules, and its desorptions mostly of weakly bound ones, near 200 K. The 55 free-energy barriers to desorption from metals were 22% off, mostly too high, which passes, but is no better than guessing one value for all (rev-vdW-DF2 was 30% off, mostly too low, and misses). Without Au and Ag r²SCAN+rVV10's error is 32%, which would miss. The 31 on bare oxides and graphite were 18% off, which passes (rev-vdW-DF2 was 29% off, and misses). The 20 prefactors of desorption were 1.5 decades off, mostly too high, which only just passes, but is no better than guessing one value for all. The 16 free-energy barriers to a first reaction on metals were 26% off, mostly too low, which misses (rev-vdW-DF2 was 26% off, mostly too low, and misses). The 14 free-energy barriers to a layer's decomposition on metals were 51% off, mostly too high, which misses, and is no better than guessing one value for all (rev-vdW-DF2 was 50% off, and misses). The worst was four times too high, in a perfect layer that left its fragments no free site, and 3 more layers gave no value. The 10 chances that a precursor reacts at a collision were 4.2 decades off, too high in 8, which misses, and is no better than guessing one value for all (rev-vdW-DF2 was 4.0 decades off, too high in 8, and misses). About half of those references are our estimates from the dose that saturates a face, whereas the calculation is for its best site. The 12 chances that H₂ or CH₄ reacts at a collision with a metal were 1.6 decades off, too high in 12, which passes (rev-vdW-DF2 was 1.0 decades off, too high in 10, and passes). The 43 full layers' densities were 27% off, which misses. On metals the outcome was right for 42 of 43 molecules that react on heating, and 18 of 27 that leave whole, which misses. Another 5 of its slowest cases hadn't ended. No rate was checked for a precursor of Mo, Ru or Hf, on a native oxide, or for any precursor on a layer.", "Outside the rates, energies are electronic ones, extrapolated to no smearing, with no zero-point, thermal or entropy terms and no spin–orbit coupling. They hold for this slab and coverage, and the slab's size wasn't varied for this case.", "The layer is one small, perfect patch, and its neighbours' rearranging adds noise to every energy. A molecule beside a gap, a step or an earlier loss may go much sooner. One that has made further bonds to the face or to its neighbours, which this layer leaves out, may go much later.", "These are calculated steps on ideal slabs, and no forecast of whether or where a film grows, even where the methods agree. A rule that we built on such steps called 22 of 50 published cases of selective deposition rightly (44%), where always saying “no selectivity” gets 25.", "The SiOCH slab may not be in its lowest form. "], "doubts": ["This is one patch of 1.5 nm² of one glass, whose sites differ from each other and from other patches'. It has strained small rings, and hollows about 5 Å deep. Its methyls are all on top, where a real low-k film also has them inside, and often pores."], "reactions": [{"sort": "leaving with a proton of the face's", "equation": "CH₃O₃S* + H* → MeSO₃H", "reacting_bonds": {"where_the_path's_search_began": "with the proton of an OH bonded to one Si, for the first molecule that was tried", "bonds_to_form": ["H107–O110", "O106–Si71"], "bonds_to_break": ["O106–H107", "O110–Si71"]}, "outcome": "One saddle was found on the path. After that the atoms had to be dragged into the product's bonding, and fell out of it when they were let go, so the path's end is no minimum. The path's end lies 2.68 eV above the saddle.", "doubts": ["Some of these results are doubtful; see the notes after them."], "notes": ["Where two minima follow each other on the path, the saddle between them wasn't located. They can differ in conformation or in bonding."], "states": [{"state": "the path's start", "is": "a minimum", "energy_eV": 0.21, "lengths_Å": {"H107–O110": 3.43, "O106–Si71": 3.68, "O106–H107": 0.96, "O110–Si71": 1.66}}, {"state": "the saddle", "is": "a saddle", "energy_eV": 1.08, "lengths_Å": {"H107–O110": 2.5, "O106–Si71": 3.7, "O106–H107": 0.96, "O110–Si71": 2.09}, "angles_deg": {"O106–H107–O110": 135, "Si71–O110–H107": 97, "H107–O106–Si71": 67, "O110–Si71–O106": 61}, "imaginary_wavenumber_per_cm": 182, "bonded_neighbours_Å": {"Si71": "O78 1.61, O65 1.62, O66 1.65, O111 1.83, O110 2.09, S109 2.60", "O106": "H107 0.96, Si72 1.64", "H107": "O106 0.96", "O110": "S109 1.49, Si71 2.09"}, "bader_charges_e": {"Si71": 3.34, "O106": -1.45, "H107": 0.61, "O110": -1.44}, "gap_eV": {"r²SCAN+rVV10": 6.32, "HSE06-D3(BJ)": 7.29}, "dipole_e_Å": 0.13, "other_bonds_since_the_reactants": "Si71–O111 formed"}, {"state": "intermediate 1", "is": "a minimum", "energy_eV": 0.06, "lengths_Å": {"H107–O110": 1.93, "O106–Si71": 3.66, "O106–H107": 0.97, "O110–Si71": 3.28}, "other_bonds_since_the_reactants": "Si71–O111 formed"}, {"state": "the path's end", "is": "no minimum, but the point to which the atoms were dragged", "energy_eV": 3.76, "lengths_Å": {"H107–O110": 0.99, "O106–Si71": 2.28, "O106–H107": 1.96, "O110–Si71": 3.55}, "other_bonds_since_the_reactants": "Si71–O111 formed"}, {"state": "the leaving gas", "is": "a molecule of CH₄SO₃", "lengths_Å": {"H107–O110": 0.97}, "bonded_neighbours_Å": {"H107": "O110 0.97", "O110": "H107 0.97, S109 1.61"}, "bader_charges_e": {"H107": 0.62, "O110": -1.24}, "homo_lumo_gap_eV": {"r²SCAN+rVV10": 7.48, "HSE06-D3(BJ)": 8.05}}], "notes_on_the_results": {"doubts": ["Another proposed path, which might be lower, came to nothing in DFT. What stays took another site.", "The surface after the step isn't the equation's product, since O106–Si71 parted again as it relaxed."]}}], "rates": {"about": "Rates are by transition-state theory, from each named method's energies on r²SCAN+rVV10's structures, with a value for each temperature. The spread is the range of the methods' logarithms. rev-vdW-DF2 and optB88-vdW are close kin, so their agreement shows little. Gases are ideal, with their translation, rigid rotation, symmetry number and spin. Every site is taken to cover 0.2 nm², to match the calculated one, to ignore its neighbours and to trap each molecule that strikes it while it's empty. Desorption follows from that by detailed balance. “At once” marks a constant over kT/h, about 10¹³ s⁻¹, where this theory fails and no spread is given. A reaction's rate is how fast an unreacted site is converted for good, if that were its only reaction. A layer's group that leaves as a molecule counts as lost only once it's in the gas. Tunnelling, other conformers and a weakly bound molecule's free gliding are left out, so the spread isn't the whole error. These are single steps on an ideal face, and not rates of growth.", "celsius": [150, 250, 350, 450], "reactions": [{"equation": "CH₃O₃S* + H* → MeSO₃H", "note": "No path was found, so it has no rate."}]}, "run_times": ["r²SCAN+rVV10 relaxation, with the learned potential PET-MAD choosing the steps, 2 runs (106 to 115 atoms): 68 to 97 s each on 16 vCPUs (AMD EPYC).", "r²SCAN+rVV10 single point, with a search for lower electronic states, 6 runs (106 to 115 atoms): 54 to 89 s each on 16 vCPUs (AMD EPYC).", "search for the step's paths with the learned potential PET-MAD and D3(BJ) (115 atoms): 9,657 s on 32 vCPUs (AMD EPYC).", "r²SCAN+rVV10 search for saddles and their ends in the DFT code, with the learned potential PET-MAD choosing the steps (115 atoms): 5,522 s on 16 vCPUs (AMD EPYC).", "r²SCAN+rVV10 relaxation of a molecule in the DFT code, with the learned potential PET-MAD choosing the steps (9 atoms): 102 s on 8 vCPUs (Intel Xeon).", "r²SCAN+rVV10 single point of a molecule in the DFT code, with a search for lower electronic states (9 atoms): 112 s on 8 vCPUs (Intel Xeon).", "search for the lowest product with the learned potential PET-MAD and D3(BJ) (115 atoms): 310 s on 32 vCPUs (AMD EPYC).", "rev-vdW-DF2 single point of a molecule in the DFT code, with a search for lower electronic states (9 atoms): 24 s on 8 vCPUs (AMD EPYC).", "optB88-vdW single point of a molecule in the DFT code, with a search for lower electronic states (9 atoms): 117 s on 8 vCPUs (Intel Xeon).", "HSE06-D3(BJ) single point of a molecule in the DFT code, with a search for lower electronic states (9 atoms): 143 s on 8 vCPUs (Intel Xeon).", "ωB97M-V single point of a molecule in the DFT code, with a search for lower electronic states (9 atoms): 298 s on 8 vCPUs (Intel Xeon).", "rev-vdW-DF2 single point, with a search for lower electronic states (115 atoms): 44 s on 16 vCPUs (AMD EPYC).", "optB88-vdW single point, with a search for lower electronic states (115 atoms): 52 s on 16 vCPUs (AMD EPYC).", "HSE06-D3(BJ) single point, with a search for lower electronic states (115 atoms): 14 s on one H200.", "ωB97M-V single point, with a search for lower electronic states (115 atoms): 25 s on one H200.", "rev-vdW-DF2 single points on 2 structures in the DFT code, with a search for lower electronic states (115 atoms): 85 s on 16 vCPUs (AMD EPYC).", "optB88-vdW single points on 2 structures in the DFT code, with a search for lower electronic states (115 atoms): 110 s on 16 vCPUs (Intel Xeon).", "HSE06-D3(BJ) single points on 2 structures in the DFT code, with a search for lower electronic states (115 atoms): 27 s on one H100.", "ωB97M-V single points on 2 structures in the DFT code, with a search for lower electronic states (115 atoms): 58 s on one H100.", "r²SCAN+rVV10 force constants by finite differences in the DFT code, 2 runs (115 atoms): 575 to 667 s each on 16 vCPUs (AMD EPYC)."]}